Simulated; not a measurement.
{"formula": "W4Ni2C", "space_group": "Fd-3m", "property": "relaxed structure and formation energy", "method": {"name": "r²SCAN", "program": "our DFT code", "known_error": "On alloys and other crystals with few anions or none in our tests, it missed measured formation enthalpies by 0.05 eV per atom and volumes by 1.5% on average. Its competing phases and elements may have used one too. Put on one zero, their energies agreed within 0.13 meV per atom in nine of ten, but about one magnetic run in fifty ended in another state."}, "notes": ["A learned potential took the relaxation's first steps, and DFT finished it. No distortion of lower symmetry was looked for, except any that an order of spins or orbitals brings, so the crystal may be unstable against one.", "The values with spin–orbit coupling rest on a further run, with no atom moved. All the others leave it out. In our tests on six compounds, our DFT code and VASP differed by 0.01 eV per atom on average in the coupling's effect on the formation energy.", "The hull is built from a list of measured and predicted phases of these elements, in the same method. Most of those were relaxed by a learned potential and then loosely by DFT, which in a few left the potential's cell as it was.", "In our tests the cohesive energies of 22 transition metals missed by 0.4 eV per atom on average, and a compound carries its elements' errors in proportion.", "The states at the Fermi level are averaged over about 0.1 eV.", "A label such as W1 counts that element's sites, in the structure's order.", "The formation energy is relative to bcc W, ferromagnetic fcc Ni and graphite.", "Our list of phases has no other structure of this formula, so none was compared."], "values": {"formation_energy_eV_per_atom": -0.075, "energy_above_hull_meV_per_atom": 2, "cohesive_energy_eV_per_atom": 7.04, "band_gap_eV": 0.0, "states_at_fermi_level_per_eV_per_atom": 0.53, "unenhanced_sommerfeld_coefficient_mJ_per_K2_per_mol_of_atoms": 1.24, "density_g_per_cm3": 16.15, "volume_Å3_per_atom": 12.7, "magnetic_order": "none", "formation_energy_with_spin_orbit_eV_per_atom": -0.061, "band_gap_with_spin_orbit_eV": 0.0, "states_at_fermi_level_with_spin_orbit_per_eV_per_atom": 0.53, "dimensions_of_bonding": 3, "is_polar": false, "nearest_neighbours_Å": {"W–C": 2.12, "W–Ni": 2.43}, "neighbours": {"W1": "6 Ni at 2.43 Å and 6 W at 2.87 Å [icosahedron]", "W2": "2 C at 2.12 Å (139° apart), 4 Ni (2 at 2.67 and 2 at 2.86 Å) and 10 W (2 at 2.87, 4 at 2.96 and 4 at 3.04 Å)", "Ni": "9 W (3 at 2.43, 3 at 2.67 and 3 at 2.86 Å) and 3 Ni at 2.64 Å [icosahedron]", "C": "6 W at 2.12 Å [CW₆ octahedron]"}, "lowest_mixture_of_other_formulas": [{"formula": "WNi3", "space_group": "Pmmn", "share_of_atoms": 0.381, "formation_energy_eV_per_atom": -0.068, "structure_is_by_analogy": true}, {"formula": "W", "share_of_atoms": 0.333}, {"formula": "WC", "space_group": "P-6m2", "share_of_atoms": 0.286, "formation_energy_eV_per_atom": -0.177, "structure_is_from": "the Materials Project"}], "energy_above_that_mixture_meV_per_atom": 2}, "structure": {"origin_choice": 2, "cell": {"a": 11.246}, "sites": [["W", "16c", 0, 0, 0], ["W", "48f", 0.4339, 0.125, 0.125], ["Ni", "32e", 0.208, 0.208, 0.208], ["C", "16d", 0.5, 0.5, 0.5]], "relaxed_in": "r²SCAN", "before_relaxation": {"source": "a calculated one from the Materials Project", "space_group": "Fd-3m", "origin_choice": 2, "cell": {"a": 11.259}, "sites": [["W", "16c", 0, 0, 0], ["W", "48f", 0.4338, 0.125, 0.125], ["Ni", "32e", 0.2082, 0.2082, 0.2082], ["C", "16d", 0.5, 0.5, 0.5]]}}, "notes_on_the_results": {"notes": ["The relaxed crystal is itself among the listed phases, one from the Materials Project, and the Materials Project or the COD lists a sample in its space group.", "No lower state came from starting with parallel or opposed spins."]}, "run_times": {"relaxation_and_ground_state": ["The learned potential PET-OMat, first guess at the structure, which DFT may not use (28 atoms): 8 s on 4 vCPUs (Intel Xeon).", "Our DFT code, r²SCAN single point, 11 runs: from 11 s (28 atoms, 5×5×5 k-mesh, spin-polarised, light settings) to 1.9 min (56 atoms, 64 k-points, spin-polarised, light settings) on 4 vCPUs, summing to 7.0 min.", "Our DFT code, r²SCAN single point (56 atoms, 64 k-points, spin-polarised, light settings): 50 s on 16 vCPUs (AMD EPYC).", "Our DFT code, r²SCAN relaxation (28 atoms, 5×5×5 k-mesh, 4 steps): 19 s on 4 vCPUs (AMD EPYC 9R45).", "Our DFT code, r²SCAN single point with band energies (28 atoms, 5×5×5 k-mesh, bands at 47 k-points): 40 s on 4 vCPUs (Intel Xeon Platinum 8488C).", "Our DFT code, r²SCAN single point with density of states (28 atoms, 4×4×4 k-mesh, 8×8×8 k-mesh for the density of states): 22 s on 4 vCPUs (Intel Xeon 6975P-C).", "Our DFT code, r²SCAN+SOC single point with density of states (28 atoms, 4×4×4 k-mesh, 8×8×8 k-mesh for the density of states): 35 s on 16 vCPUs (AMD EPYC).", "Together these used 56 vCPU-minutes."]}}